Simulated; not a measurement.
{"formula": "Ca2MgMoO6", "space_group": "P2_1/c", "property": "surface energy and band edges", "of": {"face": "(1 0 -1)", "termination": "O, with O at 0.12 Å and O at 0.67 Å beneath it as cut"}, "method": {"name": "r²SCAN on a slab, with HSE06 for the band edges that are marked so", "program": "dft", "known_error": "In our tests on ten faces, ionisation energies were on average 0.4 eV off in HSE06 and 0.8 in r²SCAN, and up to 1.1 and 1.7 too low (MgO), and seven faces' affinities 0.3 and 0.4 eV off on average, and up to 0.9 and 1.2; the surface energy is untested."}, "notes": ["The band edges are the crystal's own, and leave out the face's states in the gap.", "The cut breaks 14.1 Ca–O (2.32 to 2.59 Å), 4.7 Mg–O (2.08 Å) and 4.7 Mo–O (1.92 Å) bonds per nm², for the two new faces together.", "The slab is bare and stoichiometric. A learned potential (PET-OMat) chose its cut and starting positions, from which r²SCAN relaxed it, with its middle held. A reconstruction may have been missed.", "The remaining notes are on the crystal's structure and ground state.", "The gap in r²SCAN is typically 20 to 30% too narrow, by our tests."], "values": {"surface_energy_J_per_m2": 1.36, "ionisation_energy_eV": 7.01, "electron_affinity_eV": 4.07, "ionisation_energy_hse06_eV": 7.76, "electron_affinity_hse06_eV": 3.83, "gap_at_face_eV": 1.61, "filled_surface_states_above_valence_top_eV": 1.34, "tensile_surface_stress_averaged_over_directions_N_per_m": 2.0, "outer_atoms_move_out_from_slab_middle_A": {"O": -0.2}}, "structure": {"cell": {"a": 5.39, "b": 5.551, "c": 9.378, "beta": 124.97}, "sites": [["Ca", "4e", 0.236, 0.0523, 0.7479], ["Mg", "2a", 0, 0, 0], ["Mo", "2d", 0.5, 0, 0.5], ["O", "4e", 0.1698, 0.195, 0.4563], ["O", "4e", 0.2592, 0.716, 0.4511], ["O", "4e", 0.348, 0.0272, 0.2595]], "relaxed_in": "r²SCAN", "starting_structure": "a calculated one from the Alexandria database", "slab": {"atoms": 60, "thickness_A": 16.2, "surface_cell": {"a": 5.55, "b": 7.68, "gamma": 90.0}}}, "ground_state": {"method": "r²SCAN", "program": "dft", "energy_above_hull_meV_per_atom": 0, "magnetic_order": "none"}, "notes_on_the_results": {"notes": ["Another cut of this face gives 1.23 J/m²."]}, "run_times": {"this_property": ["The learned potential PET-OMat, first guess at the structure, which DFT may not use (20 atoms): 11 s on 4 vCPUs (AMD EPYC).", "The learned potential PET-OMat, screening and relaxations of candidate slabs, 3 runs (at most 128 atoms): from 1.9 min (1 face) to 12 min (14 faces) on 16 vCPUs (AMD EPYC), summing to 17 min.", "r²SCAN relaxation in a fixed cell, 8 runs (9 k-points, cell with vacuum): from 18 s (40 atoms, 6 steps) to 32 s (60 atoms, 6 steps) on 16 vCPUs (AMD EPYC), summing to 3.1 min.", "r²SCAN single point, 10 runs (cell with vacuum): from 14 s (40 atoms, 9 k-points) to 45 s (60 atoms, 16 k-points) on 16 vCPUs, summing to 3.5 min.", "r²SCAN single point, 6 runs: from 14 s (20 atoms, 60 k-points) to 27 s (40 atoms, 6 k-points, cell with vacuum) on 4 vCPUs, summing to 2.1 min.", "r²SCAN single point with band energies, 4 runs (60 atoms, cell with vacuum): from 52 s (12 k-points, bands at 22 k-points) to 78 s (16 k-points, bands at 38 k-points) on 16 vCPUs, summing to 4.3 min.", "r²SCAN single point with band energies, 2 runs (20 atoms, bands at 1 k-point): 9 s (36 k-points) and 12 s (54 k-points) on 4 vCPUs (AMD EPYC).", "HSE06 single point with band energies (20 atoms, 54 k-points, bands at 5 k-points): 24 s on 16 vCPUs (AMD EPYC).", "HSE06 single point, 4 runs (40 atoms, cell with vacuum): from 51 s (6 k-points) to 1.9 min (9 k-points) on 16 vCPUs, summing to 5.1 min.", "Together these used 9.1 vCPU-hours.", "These runs were for 4 cuts of its faces together."]}}